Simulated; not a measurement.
{"defect": "a regular Si atom, as a place where a carrier may trap itself", "place": "0.8 Å into the amorphous SiO₂ from interface 2, Si₃N₄ under SiO₂", "stack": "SiO₂ on Si₃N₄", "series": ["regular sites of one stack as traps, in a stack of SiO₂ on Si₃N₄"], "model": "The clean cell has 264 atoms and is 11.3 × 11.3 Å in the plane. It repeats 14 Å of amorphous Si₃N₄ and 12 Å of amorphous SiO₂, with no vacuum. The two glasses are one small, fully bonded network, of about 2.8 g/cm³ in the nitride and 2.3 in the oxide. 7% of the nitride's atoms are H, which its band edges and permittivity leave out. The cell is one of 48 networks that were annealed by switching bonds under a model of springs, with 11 H atoms on chosen sorts of site. The learned potential PET-MAD relaxed the lowest, and r²SCAN chose among eight for a low energy, a clean gap and a usual density. The cell was aged until 47 anneals and pushes with PET-MAD proposed nothing that r²SCAN put 0.01 eV lower. r²SCAN then relaxed its atoms and its period. A real interface has many local structures, and this is only one.", "method": "Plane-wave PAW DFT in our DFT code, with waves that fade out about a cutoff of 510 eV and end at 561, the one k-point (¼, ¼, ¼) and 0.01 eV of Gaussian smearing. The meta-GGA r²SCAN and the screened hybrid HSE06 each relaxed all the atoms, at a fixed lattice. The learned potential PET-MAD, which knows no charge, relaxed 40 starts near this site and proposed 8 forms. Rough neutral single points, and then the relaxed states' orbitals, suggested which charges could be stable with the Fermi level between about -1.6 and 5.1 eV on HSE06's scale below. No charge past ±4 was tried, nor past ±2 in a cell that differs from the clean one only by an O atom or an added H. r²SCAN relaxed the likeliest forms, and some that were built by rule, with the charge 0, −1 or −2. In each charge that it held, it also relaxed any new form among the lowest two that another learned potential found from those forms and 32 or more distortions. That search had two rounds, whose starts and forms are counted together, repeats included. The second had more and other distortions, and handed up to twice as many forms to r²SCAN. HSE06 relaxed the lowest of them and further starts, with the charge 0, −1 or −2. Each charge's lowest state was then solved again, in every functional, with a free spin and a search for lower electronic states. A charge counts only if it stays at the defect. Its periodic images are removed by this study's own solution of Komsa and Pasquarello's model, with a Gaussian charge and a fitted dipole between layers of calculated permittivity, lined up at the far atoms. As a check, HSE06 relaxed each state again in a cell of twice the area, without that search. A layer's band edges are calculated apart, in the same functional on a k-mesh, and lined up by the potential at its inner atoms. They are the bulk material's, and lack a thin layer's confinement, though a monolayer's are those of the lone sheet. A crystal's have r²SCAN's shift from spin–orbit coupling, which nothing else has, and a glass's lie in the tails of its bands. No energy has vibrations or temperature.", "known_errors": "Against 10 measured levels of dangling bonds at Si and SiC under SiO₂, HSE06 was 0.58 eV off on average (28% of the gap). That failed our check, as it did no better between like cases than predicting no change. On Si its +1/0 levels were on average 0.31 eV too low (28%), and its 0/−1 levels 0.13 eV too high (12%). On SiC those of a C adatom over a second-layer C, which may not be the measured centre, were 2.01 eV too high (62%). Against 46 measured levels of main-group defects in bulk crystals, placed in the middle of such stacks' channels, HSE06 gave a value for 43, and was 0.13 eV off on average (7% of the gap). That missed our marks, but beat predicting no change between like cases. Against 24 measured levels of transition metals placed likewise, HSE06 was 0.18 eV off on average (13% of the gap). That passed our check. Against 9 measured levels in insulators, which are less surely assigned, HSE06 gave a value for 7, and was 0.54 eV off on average (8% of the insulator's calculated gap), mostly too low. That missed our marks, but beat predicting no change between like cases. Against 36 measured valence offsets at insulators, HSE06 was 0.73 eV off on average (36% of their size), mostly too low. That missed our marks, but beat predicting no change between like cases. HSE06's isotropic hyperfine couplings were a median of 22% from 9 measured ones. That missed our marks, but beat predicting no change between like cases. This stack's HSE06 barrier for holes from amorphous Si₃N₄ into amorphous SiO₂, as a mean over its interfaces, is 0.28 eV (11%) under one laboratory's measurement. At the nitride's K centre (a dangling bond on Si with three N behind it), HSE06 had the neutral's spin on that Si, as measured, at 6 of 6 sites, and the measured negative U at 2 of 6 sites (with no value at 1). The mean of its two levels was 1.22 eV too low (27% of the gap). This is no independent check. A 4×4 k-mesh moved r²SCAN's formation energies of seven defects by up to 0.03 eV (about 1%) in a stack on Si that is 12 Å wide, and a Si vacancy's by 0.18 eV (about 5%) in one of 11 Å. The search for forms had one round unless the method says two, and it can miss a lower one, above all in a glass. After one round, a harder search put some charge over 0.1 eV lower in r²SCAN in 18 of 70 random defects, by 0.55 eV on average (19% of those formation energies) and up to 1.3. After two, a third round did so in 8 of 50 others, by 0.47 eV on average (23% of those formation energies) and up to 1.0. A state with fewer than two unpaired electrons had our DFT code's light search for lower electronic states, and its standard one lowered none of 180 such states. In 139 defects, VASP's r²SCAN levels on the same structures differed by 0.02 eV on average (0.8% of the first layer's HSE06 gap).", "notes": ["The clean stack has this site as it stands, so the formation energies are only those of charging or reshaping it.", "The defect may have further levels in its own layer's wider gap, since a charge whose orbital lies in the bands of amorphous Si₃N₄ can't be kept on it here.", "At a level outside the gap of amorphous Si₃N₄, one of the two charges would in time give its carrier to those bands. It stays at the defect here, since this thin cell's gap is wider or its own atoms hold it."], "conventions": "Edges, levels and orbitals count from each functional's own valence edge of amorphous Si₃N₄, where that layer comes nearest to the defect. A formation energy has the Fermi level there. Atoms keep their numbers in the clean stack. The near atoms' places count from the defect's centre, with z across the layers. Each is at its periodic image nearest that, so a bond may cross the cell's edge. An IAO charge is an atom's charge in our DFT code's intrinsic atomic orbitals. A distortion includes any shift of whole layers against each other, which so small a cell can exaggerate.", "the_site_in_the_clean_stack_in_HSE06": {"atoms": [{"atom": "Si153", "bonds_angstrom": ["O 1.621", "O 1.631", "O 1.643", "N 1.709"], "bond_angles_degrees": [95.8, 98.7, 106.1, 113.4, 114.9, 128.6], "iao_charge": 1.75}]}, "band_edges_eV": {"HSE06": {"amorphous Si₃N₄": {"valence": 0.0, "conduction": 4.44}, "amorphous SiO₂": {"valence": -2.33, "conduction": 5.14}}, "HISS": {"amorphous Si₃N₄": {"valence": 0.0, "conduction": 5.27}, "amorphous SiO₂": {"valence": -2.55, "conduction": 6.0}}, "TASK": {"amorphous Si₃N₄": {"valence": 0.0, "conduction": 4.51}, "amorphous SiO₂": {"valence": -2.29, "conduction": 6.21}}, "r²SCAN": {"amorphous Si₃N₄": {"valence": 0.0, "conduction": 3.55}, "amorphous SiO₂": {"valence": -2.11, "conduction": 4.25}}}, "lowest held charges as the Fermi level rises through the gap of amorphous Si₃N₄": {"HSE06": ["0"], "HISS": ["0"], "TASK": ["0", "−1"], "r²SCAN": ["0"]}, "charge_transition_levels": [{"charges": "0/−1", "eV": {"HSE06": 4.67, "HISS": 5.31, "TASK": 4.24, "r²SCAN": 3.88}, "against amorphous Si₃N₄": {"over the conduction edge": ["HSE06", "HISS", "r²SCAN"], "in the gap": ["TASK"]}, "in_HSE06": {"both_charges_can_be_the_lowest": true, "mass_weighted_distortion_angstrom_root_u": 5.2, "from the edges of amorphous Si₃N₄, eV": {"over_valence": 4.67, "under_conduction": -0.22}, "from the edges of amorphous SiO₂, eV": {"over_valence": 7.0, "under_conduction": 0.47}, "at the fixed atoms of charge −1": {"vertical_level_eV": 2.09, "relaxation_energy_eV": 2.57}, "eV in a cell of twice the area": 4.66}}], "charge_states": [{"charge": "0", "formation_energy_eV": {"HSE06": 0.0, "HISS": 0.0, "r²SCAN": 0.0}, "in_HSE06": {"net_spin_moment_mu_B": 0, "atoms": [{"atom": "Si153", "bonds_angstrom": {"O192": 1.621, "O231": 1.63, "O238": 1.643, "N20": 1.709}, "bond_angles_degrees": [95.8, 98.7, 106.1, 113.4, 114.9, 128.6], "iao_charge": 1.75, "iao_charge_in_the_clean_stack": 1.75}], "largest_move_of_a_host_atom_angstrom": {"within 5 Å": 0.0, "beyond": 0.0}, "included_correction_for_periodic_images_eV": 0.0, "near_atoms_angstrom": {"Si153": [0.0, 0.0, 0.0], "O192": [0.81, -1.27, 0.6], "O231": [-1.08, -0.88, -0.84], "O238": [1.14, 1.04, -0.57], "N20": [-0.72, 1.02, 1.17], "Si180": [2.17, 1.66, 0.55], "Si112": [0.97, -1.62, 2.15], "Si137": [-1.13, -2.56, -0.91], "Si179": [-1.46, 2.49, 0.8], "O261": [2.49, 0.47, 1.61], "O228": [-1.27, 2.64, -0.79], "Si177": [-0.98, 0.68, 2.79], "O204": [1.46, -0.97, -2.63], "N41": [0.21, -0.49, 3.16], "O223": [0.12, -3.04, -1.77], "N18": [1.69, 2.91, 1.63], "O263": [-1.04, -3.61, 0.32]}}, "change of HSE06's formation energy in a cell of twice the area, eV": 0.0}, {"charge": "−1", "formation_energy_eV": {"HSE06": 4.67, "HISS": 5.31, "r²SCAN": 3.88}, "in_HSE06": {"net_spin_moment_mu_B": 1, "atoms": [{"atom": "Si153", "bonds_angstrom": {"O192": 1.687, "O231": 1.772, "O238": 1.777, "N20": 1.801}, "bond_angles_degrees": [88.9, 89.9, 93.8, 100.1, 106.2, 168.5], "iao_charge": 1.24, "iao_charge_in_the_clean_stack": 1.75}], "largest_move_of_a_host_atom_angstrom": {"within 5 Å": 0.74, "beyond": 0.14}, "hirshfeld_spins": {"Si153": 0.56, "O231": 0.11, "O238": 0.09}, "hyperfine_couplings_MHz": [{"atom": "Si153", "isotope": "Si-29", "isotropic": -1280.8, "principal_values": [-1379.1, -1234.1, -1229.3]}, {"atom": "O238", "isotope": "O-17", "isotropic": -158.9, "principal_values": [-177.6, -150.1, -148.9]}, {"atom": "O231", "isotope": "O-17", "isotropic": -127.3, "principal_values": [-159.5, -111.9, -110.6]}, {"atom": "O204", "isotope": "O-17", "isotropic": -20.6, "principal_values": [-25.4, -18.2, -18.1]}], "localised_orbitals": [{"eV": 3.04, "spin": "up", "filling": 1.0, "share_on_the_near_atoms": 0.94, "largest_shares": {"Si153": 0.52, "O231": 0.14, "O238": 0.1}}], "included_correction_for_periodic_images_eV": 0.16, "near_atoms_angstrom": {"Si153": [-0.09, 0.01, -0.24], "O192": [0.96, -1.1, 0.46], "N20": [-0.69, 1.05, 1.11], "O238": [1.19, 1.2, -0.57], "O231": [-1.35, -1.24, -0.25], "Si112": [0.96, -1.57, 1.97], "Si180": [2.18, 1.71, 0.56], "Si177": [-0.96, 0.68, 2.71], "Si179": [-1.45, 2.5, 0.79], "O261": [2.54, 0.57, 1.67], "Si137": [-1.28, -2.75, -0.8], "N41": [0.22, -0.5, 3.09], "O228": [-1.33, 2.74, -0.8], "O204": [1.52, -1.03, -2.58], "O223": [0.06, -3.04, -1.65], "N18": [1.72, 2.98, 1.65], "O263": [-1.26, -3.96, 0.3]}}, "change of HSE06's formation energy in a cell of twice the area, eV": 0.0}], "charges_tried_and_not_held": {"HSE06": {"−2": "the charge or a change of bonds went elsewhere in the stack"}, "r²SCAN": {"−2": "the charge or a change of bonds went elsewhere in the stack"}}, "agreement_of_the_functionals": {"formation_energies_of_one_sign": "1 of 1"}, "run_times": ["r²SCAN relaxation in our DFT code (264 atoms): 37 s on 16 vCPUs (AMD EPYC).", "search of the defect's forms with the learned potential PET-MAD, 2 runs (264 atoms): 293 to 503 s each on 16 vCPUs (AMD EPYC).", "r²SCAN single point with a search for lower states in our DFT code (264 atoms): 89 s on 16 vCPUs (AMD EPYC).", "r²SCAN rough single points on the proposed forms in our DFT code (264 atoms): 97 s on 16 vCPUs (AMD EPYC 9755).", "r²SCAN relaxation in our DFT code, 6 runs (264 atoms): 13 to 19 s each on one H100.", "relaxations with a learned potential, and not DFT, 4 runs (264 atoms): 7 to 12 s each on one shared H100.", "r²SCAN single point with a search for lower states in our DFT code, 2 runs (264 atoms): 11 to 16 s each on one H100.", "HSE06 relaxation in our DFT code (264 atoms): 22 s on one H200.", "HSE06 single point with a search for lower states in our DFT code (264 atoms): 29 s on one H200.", "HSE06 relaxation in our DFT code, 5 runs (264 to 528 atoms): 15 to 57 s each on one H100.", "HSE06 single point with a search for lower states in our DFT code, 3 runs (264 atoms): 28 to 40 s each on one H100.", "HISS single point with a search for lower states in our DFT code, 2 runs (264 atoms): 48 to 51 s each on one H100.", "HISS single point with a search for lower states in our DFT code (264 atoms): 62 s on one H200.", "TASK single point with a search for lower states in our DFT code, 2 runs (264 atoms): 11 to 13 s each on one H100.", "TASK single point with a search for lower states in our DFT code (264 atoms): 92 s on 16 vCPUs (AMD EPYC).", "HSE06 relaxation in our DFT code (528 atoms): 490 s on 60 vCPUs (Intel Xeon)."]}